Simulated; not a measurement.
{"formula": "RbV(HPO3)2", "space_group": "Cmc2_1", "property": "infrared spectrum", "method": {"name": "r²SCAN+U (U = 1 eV on V), from the harmonic vibrations at Γ and the Born charges, with those charges from Berry phases, and with the electronic permittivity in HSE06", "program": "dft", "known_error": "In our tests of r²SCAN on 200 measured infrared and Raman lines of 41 crystals, half of the frequencies were within 1.6% and nine in ten within 7%, soft ones worst, but no intensity was compared with a measurement; none of those tests was on a magnet."}, "notes": ["In our tests HSE06's electronic permittivity was 5% below the measured one in MnO, and 7 to 25% below PBEsol+U's in four oxides.", "By symmetry, the optical modes are 14A2, seen in Raman spectra alone; and 21A1 + 13B1 + 21B2, seen in both Raman and infrared spectra.", "Only a few kinds of bond are examined in naming a mode's motion, so it may also stretch others.", "The lines are at their harmonic, transverse frequencies. Stability away from Γ wasn't calculated. Intensities are areas, averaged over directions and for a mole of the formula as it's written. A relative one has the largest as 100, and is null where symmetry forbids the line. Brackets give the direction of the field that is absorbed. Only the main shares of the kinetic energy are given.", "Harmonic stretches of bonds to H lie several per cent above the real ones.", "The remaining notes are on the crystal's structure and ground state.", "In our tests on oxides, the gap in r²SCAN with a U missed measured ones by 0.5 eV on average, and was about as often too wide as too narrow.", "r²SCAN+U can choose the wrong magnetic order, or give one to a crystal that really has none.", "With a U, an order of the d orbitals can distort a crystal far more than it really does."], "caution": "Some of these results are doubtful; see the notes after them.", "values": {"infrared_active_lines": 55, "strongest_line_cm-1": 1056, "its_intensity_km_per_mol": 1615, "total_intensity_km_per_mol": 8351, "highest_polar_longitudinal_frequency_cm-1": 2556, "lines": [{"frequency_cm-1": 44, "symmetry": "A2", "relative_intensity": null, "raman_active": true, "kinetic_energy": "O 35%, P 22%, Rb 22%", "motion": "shifts HPO₃ groups"}, {"frequency_cm-1": 44, "symmetry": "A1 (∥ c)", "relative_intensity": 0, "raman_active": true, "kinetic_energy": "O 36%, P 23%, V 21%", "motion": "shifts HPO₃ groups"}, {"frequency_cm-1": 70, "symmetry": "A1 (∥ c)", "relative_intensity": 0, "raman_active": true, "kinetic_energy": "Rb 66%, O 23%"}, {"frequency_cm-1": 70, "symmetry": "A2", "relative_intensity": null, "raman_active": true, "kinetic_energy": "Rb 62%, O 26%"}, {"frequency_cm-1": 75, "symmetry": "B2 (∥ b)", "relative_intensity": 0, "raman_active": true, "kinetic_energy": "O 44%, P 30%, V 24%", "motion": "shifts HPO₃ groups"}, {"frequency_cm-1": 85, "symmetry": "B1 (∥ a)", "relative_intensity": 0, "raman_active": true, "kinetic_energy": "O 88%", "motion": "turns HPO₃ groups"}, {"frequency_cm-1": 86, "symmetry": "A2", "relative_intensity": null, "raman_active": true, "kinetic_energy": "O 99%", "motion": "turns HPO₃ groups"}, {"frequency_cm-1": 88, "symmetry": "B2 (∥ b)", "relative_intensity": 1, "raman_active": true, "kinetic_energy": "Rb 68%, O 18%"}, {"frequency_cm-1": 90, "symmetry": "B1 (∥ a)", "relative_intensity": 1, "raman_active": true, "kinetic_energy": "Rb 57%, O 30%"}, {"frequency_cm-1": 99, "symmetry": "B2 (∥ b)", "relative_intensity": 0, "raman_active": true, "kinetic_energy": "Rb 97%"}, {"frequency_cm-1": 103, "symmetry": "A1 (∥ c)", "relative_intensity": 3, "raman_active": true, "kinetic_energy": "Rb 71%, O 15%"}, {"frequency_cm-1": 112, "symmetry": "B2 (∥ b)", "relative_intensity": 0, "raman_active": true, "kinetic_energy": "O 79%"}, {"frequency_cm-1": 115, "symmetry": "B1 (∥ a)", "relative_intensity": 0, "raman_active": true, "kinetic_energy": "O 76%, P 17%", "motion": "shifts HPO₃ groups"}, {"frequency_cm-1": 117, "symmetry": "A1 (∥ c)", "relative_intensity": 0, "raman_active": true, "kinetic_energy": "O 70%"}, {"frequency_cm-1": 121, "symmetry": "A2", "relative_intensity": null, "raman_active": true, "kinetic_energy": "O 67%, Rb 15%"}, {"frequency_cm-1": 183, "symmetry": "B1 (∥ a)", "relative_intensity": 0, "raman_active": true, "kinetic_energy": "O 100%", "motion": "turns HPO₃ groups"}, {"frequency_cm-1": 183, "symmetry": "A2", "relative_intensity": null, "raman_active": true, "kinetic_energy": "O 99%", "motion": "turns HPO₃ groups"}, {"frequency_cm-1": 229, "symmetry": "B2 (∥ b)", "relative_intensity": 0, "raman_active": true, "kinetic_energy": "O 72%, P 23%", "motion": "shifts HPO₃ groups"}, {"frequency_cm-1": 229, "symmetry": "A1 (∥ c)", "relative_intensity": 0, "raman_active": true, "kinetic_energy": "O 70%, P 26%", "motion": "shifts HPO₃ groups"}, {"frequency_cm-1": 230, "symmetry": "A2", "relative_intensity": null, "raman_active": true, "kinetic_energy": "O 80%", "motion": "turns HPO₃ groups"}, {"frequency_cm-1": 231, "symmetry": "B1 (∥ a)", "relative_intensity": 1, "raman_active": true, "kinetic_energy": "O 82%", "motion": "turns HPO₃ groups"}, {"frequency_cm-1": 244, "symmetry": "A1 (∥ c)", "relative_intensity": 0, "raman_active": true, "kinetic_energy": "O 53%, P 38%", "motion": "shifts HPO₃ groups"}, {"frequency_cm-1": 248, "symmetry": "B2 (∥ b)", "relative_intensity": 0, "raman_active": true, "kinetic_energy": "O 54%, P 39%", "motion": "shifts HPO₃ groups"}, {"frequency_cm-1": 259, "symmetry": "B2 (∥ b)", "relative_intensity": 0, "raman_active": true, "kinetic_energy": "O 70%, P 16%", "motion": "turns HPO₃ groups"}, {"frequency_cm-1": 260, "symmetry": "A1 (∥ c)", "relative_intensity": 0, "raman_active": true, "kinetic_energy": "O 73%, P 15%", "motion": "turns HPO₃ groups"}, {"frequency_cm-1": 276, "symmetry": "B1 (∥ a)", "relative_intensity": 2, "raman_active": true, "kinetic_energy": "O 71%, V 17%", "motion": "turns HPO₃ groups"}, {"frequency_cm-1": 277, "symmetry": "A2", "relative_intensity": null, "raman_active": true, "kinetic_energy": "O 74%", "motion": "turns HPO₃ groups"}, {"frequency_cm-1": 329, "symmetry": "A1 (∥ c)", "relative_intensity": 0, "raman_active": true, "kinetic_energy": "V 54%, O 45%", "motion": "stretches V–O"}, {"frequency_cm-1": 330, "symmetry": "B2 (∥ b)", "relative_intensity": 47, "raman_active": true, "kinetic_energy": "V 53%, O 46%", "motion": "stretches V–O"}, {"frequency_cm-1": 335, "symmetry": "A2", "relative_intensity": null, "raman_active": true, "kinetic_energy": "O 52%, V 46%", "motion": "stretches V–O"}, {"frequency_cm-1": 336, "symmetry": "B1 (∥ a)", "relative_intensity": 56, "raman_active": true, "kinetic_energy": "O 53%, V 44%", "motion": "stretches V–O"}, {"frequency_cm-1": 355, "symmetry": "A1 (∥ c)", "relative_intensity": 5, "raman_active": true, "kinetic_energy": "V 68%, O 16%, P 15%"}, {"frequency_cm-1": 364, "symmetry": "B2 (∥ b)", "relative_intensity": 0, "raman_active": true, "kinetic_energy": "V 64%, P 23%"}, {"frequency_cm-1": 447, "symmetry": "B1 (∥ a)", "relative_intensity": 0, "raman_active": true, "kinetic_energy": "O 68%, P 23%", "motion": "bends HPO₃ groups"}, {"frequency_cm-1": 447, "symmetry": "A2", "relative_intensity": null, "raman_active": true, "kinetic_energy": "O 68%, P 23%", "motion": "bends HPO₃ groups"}, {"frequency_cm-1": 454, "symmetry": "B2 (∥ b)", "relative_intensity": 0, "raman_active": true, "kinetic_energy": "O 70%, P 22%", "motion": "bends HPO₃ groups"}, {"frequency_cm-1": 454, "symmetry": "A1 (∥ c)", "relative_intensity": 0, "raman_active": true, "kinetic_energy": "O 71%, P 22%", "motion": "bends HPO₃ groups"}, {"frequency_cm-1": 498, "symmetry": "B2 (∥ b)", "relative_intensity": 0, "raman_active": true, "kinetic_energy": "O 78%, P 17%", "motion": "bends HPO₃ groups"}, {"frequency_cm-1": 498, "symmetry": "A1 (∥ c)", "relative_intensity": 0, "raman_active": true, "kinetic_energy": "O 78%, P 17%", "motion": "bends HPO₃ groups"}, {"frequency_cm-1": 500, "symmetry": "B1 (∥ a)", "relative_intensity": 2, "raman_active": true, "kinetic_energy": "O 77%, P 15%", "motion": "bends HPO₃ groups"}, {"frequency_cm-1": 500, "symmetry": "A2", "relative_intensity": null, "raman_active": true, "kinetic_energy": "O 77%, P 15%", "motion": "bends HPO₃ groups"}, {"frequency_cm-1": 535, "symmetry": "A1 (∥ c)", "relative_intensity": 13, "raman_active": true, "kinetic_energy": "O 52%, P 46%", "motion": "bends HPO₃ groups"}, {"frequency_cm-1": 555, "symmetry": "B2 (∥ b)", "relative_intensity": 0, "raman_active": true, "kinetic_energy": "O 58%, P 40%", "motion": "bends HPO₃ groups"}, {"frequency_cm-1": 665, "symmetry": "A1 (∥ c)", "relative_intensity": 16, "raman_active": true, "kinetic_energy": "O 61%, P 31%", "motion": "bends HPO₃ groups"}, {"frequency_cm-1": 693, "symmetry": "B2 (∥ b)", "relative_intensity": 0, "raman_active": true, "kinetic_energy": "O 63%, P 28%", "motion": "bends HPO₃ groups"}, {"frequency_cm-1": 960, "symmetry": "B1 (∥ a)", "relative_intensity": 7, "raman_active": true, "kinetic_energy": "P 47%, O 46%", "motion": "stretches P–O antisymmetrically"}, {"frequency_cm-1": 960, "symmetry": "A2", "relative_intensity": null, "raman_active": true, "kinetic_energy": "P 47%, O 46%", "motion": "stretches P–O antisymmetrically"}, {"frequency_cm-1": 991, "symmetry": "B2 (∥ b)", "relative_intensity": 7, "raman_active": true, "kinetic_energy": "O 84%", "motion": "stretches P–O symmetrically"}, {"frequency_cm-1": 992, "symmetry": "A1 (∥ c)", "relative_intensity": 0, "raman_active": true, "kinetic_energy": "O 84%", "motion": "stretches P–O symmetrically"}, {"frequency_cm-1": 1017, "symmetry": "B2 (∥ b)", "relative_intensity": 1, "raman_active": true, "kinetic_energy": "H 61%, P 23%, O 16%", "motion": "bends HPO₃ groups"}, {"frequency_cm-1": 1018, "symmetry": "A1 (∥ c)", "relative_intensity": 0, "raman_active": true, "kinetic_energy": "H 61%, P 23%, O 16%", "motion": "bends HPO₃ groups"}, {"frequency_cm-1": 1020, "symmetry": "B1 (∥ a)", "relative_intensity": 69, "raman_active": true, "kinetic_energy": "H 49%, O 33%, P 18%"}, {"frequency_cm-1": 1020, "symmetry": "A2", "relative_intensity": null, "raman_active": true, "kinetic_energy": "H 43%, O 35%, P 22%"}, {"frequency_cm-1": 1027, "symmetry": "A2", "relative_intensity": null, "raman_active": true, "kinetic_energy": "H 69%, P 20%", "motion": "bends HPO₃ groups"}, {"frequency_cm-1": 1028, "symmetry": "B1 (∥ a)", "relative_intensity": 86, "raman_active": true, "kinetic_energy": "H 59%, P 25%, O 15%", "motion": "bends HPO₃ groups"}, {"frequency_cm-1": 1041, "symmetry": "A1 (∥ c)", "relative_intensity": 0, "raman_active": true, "kinetic_energy": "H 44%, O 40%, P 16%"}, {"frequency_cm-1": 1041, "symmetry": "B2 (∥ b)", "relative_intensity": 3, "raman_active": true, "kinetic_energy": "H 43%, O 41%, P 16%"}, {"frequency_cm-1": 1051, "symmetry": "A1 (∥ c)", "relative_intensity": 3, "raman_active": true, "kinetic_energy": "H 36%, O 34%, P 30%", "motion": "stretches P–O antisymmetrically"}, {"frequency_cm-1": 1056, "symmetry": "B2 (∥ b)", "relative_intensity": 100, "raman_active": true, "kinetic_energy": "H 43%, P 31%, O 25%"}, {"frequency_cm-1": 1071, "symmetry": "A1 (∥ c)", "relative_intensity": 15, "raman_active": true, "kinetic_energy": "O 77%", "motion": "stretches P–O symmetrically"}, {"frequency_cm-1": 1079, "symmetry": "B1 (∥ a)", "relative_intensity": 18, "raman_active": true, "kinetic_energy": "H 68%, O 29%", "motion": "bends HPO₃ groups"}, {"frequency_cm-1": 1081, "symmetry": "A2", "relative_intensity": null, "raman_active": true, "kinetic_energy": "H 66%, O 30%", "motion": "bends HPO₃ groups"}, {"frequency_cm-1": 1088, "symmetry": "B2 (∥ b)", "relative_intensity": 1, "raman_active": true, "kinetic_energy": "O 80%", "motion": "stretches P–O symmetrically"}, {"frequency_cm-1": 1107, "symmetry": "B2 (∥ b)", "relative_intensity": 49, "raman_active": true, "kinetic_energy": "O 56%, H 26%, P 18%", "motion": "stretches P–O antisymmetrically"}, {"frequency_cm-1": 1108, "symmetry": "A1 (∥ c)", "relative_intensity": 0, "raman_active": true, "kinetic_energy": "O 53%, H 29%, P 19%", "motion": "stretches P–O antisymmetrically"}, {"frequency_cm-1": 2472, "symmetry": "A1 (∥ c)", "relative_intensity": 6, "raman_active": true, "kinetic_energy": "H 97%", "motion": "stretches P–H"}, {"frequency_cm-1": 2475, "symmetry": "B2 (∥ b)", "relative_intensity": 0, "raman_active": true, "kinetic_energy": "H 97%", "motion": "stretches P–H"}, {"frequency_cm-1": 2555, "symmetry": "A1 (∥ c)", "relative_intensity": 3, "raman_active": true, "kinetic_energy": "H 97%", "motion": "stretches P–H"}, {"frequency_cm-1": 2556, "symmetry": "B2 (∥ b)", "relative_intensity": 0, "raman_active": true, "kinetic_energy": "H 97%", "motion": "stretches P–H"}]}, "structure": {"cell": {"a": 5.333, "b": 9.34, "c": 12.702}, "sites": [["Rb", "4a", 0, 0.1642, 0], ["V", "4a", 0, 0.1682, 0.2944], ["H", "4a", 0, 0.1671, 0.5598], ["H", "4a", 0, 0.498, 0.7391], ["P", "4a", 0, 0.1661, 0.6702], ["P", "4a", 0, 0.4977, 0.8486], ["O", "4a", 0, 0.0095, 0.7011], ["O", "4a", 0, 0.3476, 0.3879], ["O", "8b", 0.2354, 0.4177, 0.8868], ["O", "8b", 0.2377, 0.2461, 0.7015]], "relaxed_in": "r²SCAN+U (U = 1 eV on V)", "starting_structure": "a calculated one from the Materials Cloud three-dimensional crystals database, as copied in the data set Massive Atomic Diversity"}, "ground_state": {"method": "r²SCAN+U", "program": "dft", "energy_above_hull_meV_per_atom": 0, "magnetic_order": "ferromagnetic", "kind_of_order_is_decided_in_this_method": false}, "notes_on_the_results": {"notes": ["The second strongest line, at 1028 cm⁻¹, is 86% as strong as the strongest, so a small error could make them change places.", "The Born charges, as means over directions and each element's atoms, are 1.27 for Rb, 3.75 for V, −0.24 for H, 3.24 for P and −1.84 for O. A line's dipole needn't follow from the mean Born charges, since their principal values run from 2.58 to 4.58 for V, from 1.38 to 4.11 for P and from −3.60 to −0.97 for O.", "The remaining notes are on the crystal's structure and ground state.", "The crystal's relaxation began in space group P6_3mc with 24 atoms in the primitive cell, and didn't keep that symmetry.", "The magnetic order is undecided, since the lowest states are too close to rank with confidence.", "The gap depends on the order: in r²SCAN+U and on the same k-points, another state, with opposed spins and no net moment, has a gap that is 0.32 eV wider."]}, "run_times": {"this_property": ["r²SCAN+U finite-difference Γ-point phonons with their ground state (24 atoms, 72 k-points, spin-polarised): 23 min on 16 vCPUs (AMD EPYC).", "r²SCAN+U single point with Berry-phase polarisation, 45 runs (24 atoms, 147 k-points, spin-polarised): 18 s to 2.3 min each on 16 vCPUs, summing to 33 min.", "HSE06 single point (24 atoms, 32 k-points, spin-polarised): 4.2 min on 16 vCPUs (AMD EPYC).", "HSE06 DFPT permittivity and Born charges with their ground state (24 atoms, 32 k-points, further k-points of its own for the field's response, spin-polarised): 11 min on 32 vCPUs (Intel Xeon).", "Together these used 22 vCPU-hours."]}}